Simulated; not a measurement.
{"formula": "PbSbO2I", "space_group": "Cmcm", "property": "band gap", "method": {"name": "HSE06, without phonons or spin–orbit coupling, but for the values that name the coupling", "program": "dft", "known_error": "In our tests on ten halides of Tl or Pb, HSE06 without spin–orbit coupling missed the measured gap by 0.3 eV on average, either way."}, "notes": ["HSE06's band edges were sought on its k-mesh, at points where the ground state's bands lie at or near their edges, and where its own levels pointed to a narrower gap. So a place that symmetry doesn't fix is usually taken from those bands, and is only rough.", "The change that spin–orbit coupling makes to the gap is from HSE06 made self-consistent with it.", "In our tests on five halides of Tl or Pb, HSE06's gap with the coupling was 0.4 to 1.0 eV narrower than the measured one.", "Coordinates of k are in the reciprocal axes of the conventional cell."], "structure": {"cell": {"a": 5.803, "b": 13.757, "c": 5.566}, "sites": [["Pb", "4c", 0, 0.1014, 0.25], ["Sb", "4c", 0, 0.4305, 0.25], ["O", "8e", 0.2787, 0, 0], ["I", "4c", 0, 0.7562, 0.25]], "relaxed_in": "r²SCAN", "starting_structure": "a calculated one from the Open Quantum Materials Database"}, "values": {"band_gap_eV": 2.54, "gap_type": "indirect", "valence_top_at": "near k = (0, 1, 0.36)", "conduction_bottom_at": "Γ", "least_direct_gap_eV": 2.77, "least_direct_gap_at": "Γ", "band_gap_with_spin_orbit_eV": 2.34, "least_direct_gap_with_spin_orbit_eV": 2.57}, "measured": ["Measured on PbSbO2I (alloy, I4/mmm): band gap 2.48 eV (UV/Vis diffuse reflectance)."], "ground_state": {"method": "r²SCAN", "program": "dft", "energy_above_hull_meV_per_atom": 0, "band_gap_eV": 2.1, "band_gap_with_spin_orbit_eV": 1.91, "magnetic_order": "none"}, "run_times": {"this_property": ["HSE06 single point with band energies, 2 runs (10 atoms): 15 s (3×3×3 k-mesh, bands at 1 k-point) and 21 s (48 k-points, bands at 5 k-points) on 16 vCPUs (Intel Xeon).", "HSE06+SOC single point with band energies (10 atoms, 3×3×3 k-mesh, bands at 1 k-point): 2.3 min on 16 vCPUs (Intel Xeon).", "Together these used 46 vCPU-minutes."]}}